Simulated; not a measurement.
{"property": "capture of carriers at a defect's level", "host": "monoclinic HfO₂", "formula": "HfO2", "space_group": "P2_1/c", "defect": "Sc on a site of Hf next to Y on a site of Hf", "symbol": "Sc_Hf–Y_Hf", "level": "(+2/+1)", "series": ["Capture at the levels of Sc_Hf–Y_Hf in monoclinic HfO₂", "Capture at the (+2/+1) level of Sc_Hf in monoclinic HfO₂, alone and with a neighbouring defect", "Capture at the (+2/+1) level of Y_Hf in monoclinic HfO₂, alone and with a neighbouring defect"], "method": "Every value is calculated by DFT, and not measured, in our plane-wave PAW DFT code. Each is under its method's name: the screened hybrid HSE06; DD-r²SCAN, which is r²SCAN with a share of 1/ε∞ = 0.22 of unscreened exact exchange; the middle-range hybrid HISS; or plain r²SCAN, whose gap is too narrow. The cell has 144 sites, on r²SCAN's lattice, with one mean-value k-point and smooth cutoffs centred on 510 eV (HSE06 and HISS) and 540 eV (DD-r²SCAN and r²SCAN). Each charge's start came from a search of many sites, shapes and spins in r²SCAN and HSE06, on an earlier build. HSE06 relaxed those starts. To find two states that a downhill path joins, one charge's structure is then given the other charge and relaxed. Each method relaxed both states at those spins, and followed each along the line through the minima, with closed shells kept unpolarised. Lower electronic states were searched for at both minima's structures, and not at the other points. The points take a looser SCF tolerance than the default, which moved a test's energy by under 0.2 meV. Where the carrier leaves its orbital on the defect, the difference of the two curves is extended as a straight line. Levels have Kumagai and Oba's correction (Phys. Rev. B 89, 195205), and count from that method's own band edges. The ions beyond the cell are added, as a second vibration that a point charge displaces, to the relaxation energies, Huang–Rhys factors, light, barriers and cross-sections. Cross-sections follow Alkauskas, Yan and Van de Walle (Phys. Rev. B 90, 075202), on each method's anharmonic curves. All take HSE06's electron–phonon coupling with the bands within 26 meV of the edge, uncorrected for the cell's charge, and a point charge's Sommerfeld factor at HSE06's harmonic mean mass. That analysis is by our own code. There is no spin–orbit coupling, dispersion term, vibrational entropy or narrowing of the gap by vibrations.", "lab_check": {"result": "This kind missed most of the marks that were set before it was compared with measurements. Only its levels passed. The figures are HSE06's, mostly for Si, Ge and GaN, and no gate oxide or silicon nitride was checked.", "levels": "Passed in HSE06 and DD-r²SCAN, and missed in the other two. 55 of 57 were found, and missed by 0.13 eV on average (10% of the gap), and by up to 0.67. DD-r²SCAN's missed by 0.13, HISS's by 0.18 and r²SCAN's by 0.28. Differences within a host missed by 0.14 eV, which is 90% of their mean size, though those over 0.2 eV had the right sign in 93% of pairs. The only three in oxides (Ga₂O₃ and ZnO) were all about 0.4 eV too shallow (34 to 71% of their depth). HSE06's gaps of GaN and AlN are 8% too narrow, and the other hybrids' 5 to 16% too wide. Oxides' gaps may be further off.", "relaxation_energies": "Missed. 20 were too large by 0.17 eV on average (53% of the measured mean), as an offset and not a factor, and the other hybrids' were larger still. In GaN about 0.07 eV of that comes from how the measured ones are defined. Changes within a host were good to 28%, and those over 0.1 eV had the right sign in 96% of pairs. Ten phonon energies were 37% too low, largely as they leave out the ions beyond the cell.", "light": "Missed. All 16 energies were too low, by 0.45 eV on average (17%; DD-r²SCAN's missed by 12% and HISS's by 11%) and by up to 1.3 in ZnO, though changes over 0.2 eV within a host all had the right sign. Ten widths in GaN were within 11% on average, but their order was unreliable.", "cross_sections": "Missed badly. 30 of 44 got a value. The 16 that release under three times their relaxation energy were off by a median factor of 10, and by up to 10⁵. The other 14 were off by a median factor of about 6,000, and by up to 10¹⁰ or more, nearly all too low, as were all 7 at attractive centres.", "barriers": "Missed. The cross-sections' own had a value for only 11, which missed by 0.02 eV on average, or as much as their size. Of the 16 classical barriers on the curves, 8 were under 0.1 eV, and the rest were 0.12 to 2.3 eV. So a high barrier or a small cross-section here doesn't show that the real capture is slow."}, "known_error": "A random sample, of 69 levels of 25 defects, was repeated in HSE06 in a cell about twice as large, at one k-point. In gaps over 2 eV the levels moved by 0.3% of the gap on average, the relaxation energies by 1.5% of their mean and the barriers by 5% of theirs. In narrower gaps those were 1.3%, 7% and 27%, the last mostly in a few cases. Cross-sections typically moved under twofold, but at worst by over 10⁵ (in Ge). By the later, fuller set of those repeats, about one in nine distances between the minima, and one in seven Huang–Rhys factors, moved by 10% or more. Searching 26 crossings in all coordinates changed their barriers by about 20% of their mean, and lowered 5 by over 0.1 eV. In a small cell, VASP's HSE06 repeated 172 sums of the two relaxation energies to 0.3% of their mean in the wider gaps, and to 0.5% in the narrower. In one more it ended in another electronic state, and was 55% higher. A barrier that rests on an extended curve is rough. Searching 61 defects again, with three times the random moves, found a lower state at 7 of their 183 stable charges (4%).", "definitions": "Q is the mass-weighted distance along the straight line from the higher charge's minimum (x = 0) to the lower's (x = 1). A charge's relaxation energy is its energy at the other's structure above its own minimum. Its phonon energy is from the cell's curvature along Q about that minimum, and its Huang–Rhys factor counts the phonons in its relaxation. A barrier on the curves is the least classical energy at which the two states meet, with the carrier at its band's edge. Tunnelling or a crossing off the line can make a real activation energy far lower, and a repulsive centre's field adds to it. Marcus's is (released − λ)²/4λ, for the mean relaxation energy λ, where the two are within twofold. A capture is inverted if it releases more than the final charge's relaxation energy. Light's energies are vertical ones, between the level and that band's edge. They're given where they lie in the gap and both charges keep the carrier on the defect, and don't show that it glows. A width is at half height, for a Gaussian. It takes one vibration along the line for all those in the cell, and so is narrower than they would give wherever soft and stiff ones both take part. A cross-section is for direct capture by many phonons alone, into one final structure, and is the coefficient over √(3kT/m), with the density-of-states mass. It leaves out capture through excited or hydrogen-like states, other vibrations, Auger capture and light, so a real one can be far larger. The carrier is taken to be in its band, though many oxides trap holes by themselves. A host's atom between the sites, with an empty site beside it, has sometimes just swung aside by about 1 Å, with its bonds whole. A small v is a vacancy.", "notes_with_values_in_HSE06_unless_they_name_another_method": ["In this host HSE06 traps a hole with no defect, about 0.11 eV from its band's edge. So a defect binds one only by as much as its level is deeper than that.", "Some of these results are doubtful; see the notes after them."], "band_gap_eV": {"HSE06": 5.72, "DD-r²SCAN": 6.58, "HISS": 6.58, "r²SCAN": 4.59}, "level_above_valence_band_eV": {"HSE06": 0.24, "DD-r²SCAN": 0.68, "HISS": 0.7, "r²SCAN": -0.22}, "distance_between_the_minima_u½Å": {"HSE06": 3.09, "DD-r²SCAN": 3.47, "HISS": 3.29, "r²SCAN": 0.9}, "longest_move_of_an_atom_Å": {"HSE06": 0.16, "DD-r²SCAN": 0.16, "HISS": 0.17, "r²SCAN": 0.03}, "part_of_each_relaxation_energy_from_ions_beyond_the_cell_eV": 0.28, "states": [{"charge": 2, "net_spin_μB": 2, "structure_in_HSE06": "One Sc lies on a 7-fold site of Hf, with 7 O at 2.03 to 2.28 Å. One Y lies on a 7-fold site of Hf, with 7 O at 2.15 to 2.48 Å. Those two atoms are 3.36 Å apart. Of the host's other atoms, these have drawn together: O–O from 2.79 to 1.45 Å. Of the host's other atoms, these have drawn apart: Hf–O from 2.14 to 3.14 Å.", "relaxation_is_a_rough_one_from_an_extended_curve_in": "HSE06, DD-r²SCAN, HISS and r²SCAN", "relaxation_energy_eV": {"HSE06": 1.02, "DD-r²SCAN": 1.11, "HISS": 1.31, "r²SCAN": 0.34}, "phonon_energy_meV": {"HSE06": 26, "DD-r²SCAN": 26, "HISS": 28, "r²SCAN": 23}, "Huang_Rhys_factor": {"HSE06": 31.0, "DD-r²SCAN": 35.0, "HISS": 40.0, "r²SCAN": 5.9}}, {"charge": 1, "net_spin_μB": 1, "structure_in_HSE06": "One Sc lies on a 7-fold site of Hf, with 7 O at 2.05 to 2.27 Å. One Y lies on a 7-fold site of Hf, with 7 O at 2.16 to 2.47 Å. Those two atoms are 3.43 Å apart. Of the host's other atoms, these have drawn together: O–O from 2.79 to 1.45 Å. Of the host's other atoms, these have drawn apart: Hf–O from 2.14 to 3.12 Å.", "relaxation_energy_eV": {"HSE06": 1.17, "DD-r²SCAN": 1.25, "HISS": 1.31, "r²SCAN": 0.37}, "phonon_energy_meV": {"HSE06": 30, "DD-r²SCAN": 27, "HISS": 30, "r²SCAN": 31}, "Huang_Rhys_factor": {"HSE06": 33.0, "DD-r²SCAN": 38.0, "HISS": 37.0, "r²SCAN": 6.3}}], "electron_capture": {"reaction": "Sc_Hf–Y_Hf(+2) + e⁻ → Sc_Hf–Y_Hf(+1)", "centre": "attractive", "energy_released_eV": {"HSE06": 5.48, "DD-r²SCAN": 5.9, "HISS": 5.88, "r²SCAN": 4.8}, "barrier_rests_on_an_extended_curve_in": "HSE06, DD-r²SCAN, HISS and r²SCAN", "barrier_on_the_curves_eV": {"HSE06": "over 2.5", "DD-r²SCAN": "over 2.5", "HISS": "over 2.5", "r²SCAN": "over 2.5"}, "Marcus's_barrier_eV": {"HSE06": "over 2.5", "DD-r²SCAN": "over 2.5", "HISS": "over 2.5", "r²SCAN": "over 2.5"}, "emitted_light_eV": {"HSE06": 4.31, "DD-r²SCAN": 4.66, "HISS": 4.57, "r²SCAN": 4.43}, "its_width_at_0_K_eV": {"HSE06": 0.49, "DD-r²SCAN": 0.5, "HISS": 0.5, "r²SCAN": 0.39}, "doubts_on_the_cross_section": "In HSE06 the capture releases over three times its relaxation energy, where one vibration gives far too little, and other routes usually take over. The coupling along the line is very weak, as it is where symmetry forbids it, so other vibrations, or a band just past the edge, may carry the capture. An attractive centre often captures much faster through its hydrogen-like states.", "direct_multiphonon_cross_section_at_300_K_cm²": {"HSE06": "under 1e-24", "DD-r²SCAN": "under 1e-24", "HISS": "under 1e-24"}, "in_HSE06": {"coupling_eV_per_u½Å": 0.0028, "coupling_taken_at": "Sc_Hf–Y_Hf(+2)", "Sommerfeld_factor_at_300_K": 21.0}}, "hole_capture": {"reaction": "Sc_Hf–Y_Hf(+1) + h⁺ → Sc_Hf–Y_Hf(+2)", "centre": "repulsive", "energy_released_eV": {"HSE06": 0.24, "DD-r²SCAN": 0.68, "HISS": 0.7, "r²SCAN": -0.22}, "barrier_rests_on_an_extended_curve_in": "HSE06, DD-r²SCAN and HISS", "barrier_on_the_curves_eV": {"DD-r²SCAN": 0.05, "HISS": 0.08}, "Marcus's_barrier_eV": {"HSE06": 0.17, "DD-r²SCAN": 0.05, "HISS": 0.07, "r²SCAN": 0.23}, "absorbed_light_that_frees_the_carrier_eV": {"HSE06": 1.41, "DD-r²SCAN": 1.93, "HISS": 2.01, "r²SCAN": 0.16}, "direct_multiphonon_cross_section_at_300_K_cm²": {"HSE06": 1.5e-19, "DD-r²SCAN": 1.6e-17, "HISS": 4.7e-18}, "its_range_among_the_hybrids_in_decades": 2.0, "in_HSE06": {"coupling_eV_per_u½Å": 0.04, "coupling_taken_at": "Sc_Hf–Y_Hf(+2)", "Sommerfeld_factor_at_300_K": 0.0014, "coefficient_at_300_K_cm³_per_s": 1e-12, "cross_section_cm²": {"150 K": 9.3e-22, "450 K": 1.6e-18}, "its_activation_energy_near_300_K_eV": 0.17}}, "agreement_between_methods": {"the_level_lies": {"in the gap's lower half": "HSE06, DD-r²SCAN and HISS", "outside the gap": "r²SCAN"}, "the_lower_barrier_on_the_curves_is": {"the hole's": "HSE06, DD-r²SCAN, HISS and r²SCAN"}, "the_electron's_capture_is": {"inverted": "HSE06, DD-r²SCAN, HISS and r²SCAN"}, "the_hole's_capture_is": {"not inverted": "HSE06, DD-r²SCAN, HISS and r²SCAN"}, "range_of_λ_among_the_hybrids_as_percent_of_its_mean": 18}, "atoms_in_HSE06": {"orbital_that_takes_the_carrier": "By Löwdin's projections at x = 0.5 and one k-point, which can make like atoms differ, it has 58% on O11 (mostly p), 11% on O14 (mostly p) and 6% on O13 (mostly p), and 6% on the half of the atoms that is furthest from the defect.", "bonds_and_near_distances_that_change_most_Å_from_+2_to_+1": ["Hf1–O11 2.269 → 2.101", "O11–Y1 2.313 → 2.198", "Hf2–O11 2.116 → 2.001", "Hf2–O16 2.156 → 2.252", "Hf2–O17 2.093 → 2.188", "O7–Y1 2.247 → 2.330"], "columns": "atom | place at x = 0, in Å from the defect's middle | move to x = 1, in Å | moments at x = 0 and 1, in μB | Bader charges likewise", "nearest_atoms": ["Sc1 | 1.01 -1.32 0.22 | -0.02 0.03 0.00 | 0.00 0.00 | 2.16 2.16", "Y1 | -1.01 1.32 -0.22 | -0.07 0.07 0.04 | 0.03 0.02 | 2.27 2.27", "O1 | 2.79 -2.25 0.56 | 0.00 0.01 -0.01 | 0.00 0.00 | -1.36 -1.36", "O2 | 0.36 -2.65 -1.21 | 0.00 0.00 0.00 | 0.00 0.00 | -1.40 -1.40", "O3 | 2.18 0.40 0.41 | 0.01 0.01 -0.01 | 0.00 0.00 | -0.73 -0.73", "O4 | -0.05 -2.71 1.43 | -0.01 0.02 0.00 | 0.00 0.00 | -1.40 -1.40", "O5 | -2.96 0.47 -0.55 | 0.02 -0.10 -0.06 | 0.04 0.01 | -1.36 -1.37", "O6 | -0.38 -0.09 1.34 | -0.02 0.02 0.00 | 0.01 0.00 | -1.41 -1.41", "O7 | 0.20 -0.10 -1.46 | -0.02 0.01 0.01 | 0.00 0.00 | -1.41 -1.41", "O8 | 0.47 2.67 -1.29 | -0.01 0.01 0.00 | 0.01 0.00 | -1.41 -1.42", "O9 | 2.12 -0.08 1.77 | 0.00 0.01 -0.01 | 0.00 0.00 | -0.76 -0.76", "O10 | -0.04 2.61 1.44 | 0.06 0.00 0.01 | 0.00 0.00 | -1.41 -1.41", "O11 | -2.37 3.10 0.39 | 0.03 -0.02 0.09 | 0.77 0.01 | -0.85 -1.36", "O12 | -1.91 2.18 -2.37 | -0.03 0.01 0.01 | 0.48 0.50 | -1.06 -1.05", "Hf1 | -1.59 3.73 2.42 | -0.03 -0.05 -0.07 | 0.00 0.00 | 2.77 2.77", "O13 | -2.75 2.17 3.04 | -0.02 0.00 0.08 | 0.03 0.00 | -1.35 -1.36", "Hf2 | -4.20 4.15 0.20 | 0.15 -0.06 0.01 | 0.00 0.00 | 2.76 2.77", "O14 | -2.84 5.51 -0.52 | -0.03 0.10 0.00 | 0.09 0.00 | -1.32 -1.36", "O15 | -1.58 2.86 -4.57 | 0.00 0.01 0.00 | 0.42 0.39 | -1.10 -1.12", "O16 | -5.21 5.16 -1.41 | 0.02 -0.02 -0.01 | 0.00 0.00 | -1.40 -1.41", "O17 | -5.67 5.23 1.22 | 0.03 -0.02 0.00 | 0.00 0.00 | -1.40 -1.41"]}, "curves_in_HSE06": {"columns": "x | Q in u½Å | the cell's energy in eV above its own minimum, of Sc_Hf–Y_Hf(+2) | of Sc_Hf–Y_Hf(+1). Brackets mark a point that the curve leaves out, as one charge's electrons are changing their state there or before it, and a dash one that wasn't obtained.", "points": ["-1.77 | -5.48 | 2.583 | –", "-1.30 | -4.01 | 1.397 | –", "-0.85 | -2.64 | 0.603 | –", "-0.43 | -1.33 | 0.152 | (1.389)", "0.00 | 0.00 | 0.000 | 0.881", "0.25 | 0.77 | 0.048 | 0.521", "0.50 | 1.55 | 0.181 | 0.239", "0.75 | 2.32 | (0.352) | 0.061", "1.00 | 3.09 | (0.432) | 0.000", "1.38 | 4.27 | (0.576) | 0.151", "1.75 | 5.42 | (1.013) | 0.614", "2.12 | 6.56 | (1.787) | 1.416", "2.49 | 7.71 | (2.961) | 2.619"]}, "host_crystal": {"primitive_cell_Å": ["5.1136 0.0000 -0.0068", "0.0000 5.1816 0.0000", "-0.8647 0.0000 5.2237"], "supercell_matrix": [[-1, 2, -1], [1, 2, 1], [2, -1, -1]], "nearest_image_Å": 12.4, "means_over_directions_in_r²SCAN": {"optical_permittivity": 4.55, "static_permittivity": 17.6, "mean_longitudinal_optical_phonon_meV": 83}, "masses_of_one_band_and_valley_in_HSE06": {"electron": {"density_of_states": 1.6, "harmonic_mean": 1.3}, "hole": {"density_of_states": 3.1, "harmonic_mean": 2.7}}}, "notes_on_the_results": {"notes_with_values_in_HSE06_unless_they_name_another_method": ["The search for starts, in HSE06 or r²SCAN, met a state well under its own lowest Sc_Hf–Y_Hf(+2), at this charge or another, in which the host had rearranged further or another defect had formed. That state wasn't taken as a start.", "This Sc_Hf–Y_Hf(+1) lies 0.06 eV above the lowest that was found at that charge. The level between the two charges' lowest states is at 0.18 eV from the valence band's edge.", "The search for starts, in HSE06 or r²SCAN, met a state a little under its own lowest Sc_Hf–Y_Hf(+1), at this charge or another, in which the host had rearranged further or another defect had formed. That state wasn't taken as a start.", "In r²SCAN an atom ended over 0.25 Å from its start, so the values are for another structure than HSE06's.", "In r²SCAN the level lies outside the gap, so one of the two charges would give up its carrier to a band.", "With no defect, this host traps two holes in HSE06 as an O–O bond, and this level is little deeper than that, if at all. "]}, "run_times": ["HSE06 relaxation and search for lower electronic states in our DFT code, 3 runs (144 atoms): 42 to 55 s each on one H100.", "HSE06 in our DFT code: both charges' relaxations, the points of both curves, and the searches for lower electronic states (144 atoms): 320 s on one H100.", "HSE06 relaxation of the perfect supercell, and band edges in the primitive cell, in our DFT code (144 atoms): 19 s on one H200.", "HSE06 electron–phonon couplings with the band edges in our DFT code (144 atoms): 130 s on one H100.", "DD-r²SCAN in our DFT code: both charges' relaxations, the points of both curves, and the searches for lower electronic states (144 atoms): 513 s on one H100.", "DD-r²SCAN relaxation of the perfect supercell, and band edges in the primitive cell, in our DFT code (144 atoms): 17 s on one H200.", "HISS in our DFT code: both charges' relaxations, the points of both curves, and the searches for lower electronic states (144 atoms): 561 s on one H100.", "HISS relaxation of the perfect supercell, and band edges in the primitive cell, in our DFT code (144 atoms): 49 s on one H200.", "r²SCAN in our DFT code: both charges' relaxations, the points of both curves, and the searches for lower electronic states (144 atoms): 1,855 s on 32 vCPUs (Intel Xeon 6975P-C).", "r²SCAN relaxation of the perfect supercell, and band edges in the primitive cell, in our DFT code (144 atoms): 20 s on 32 vCPUs (AMD EPYC)."]}